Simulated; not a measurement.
{"formula": "BaSrCa3", "space_group": "Cmcm", "property": "electric field gradients and quadrupole couplings", "method": {"name": "r²SCAN", "program": "dft", "known_error": "In our tests on 74 crystals, 83 quadrupole couplings of various elements lay typically 10% from the measured ones, and within 25% four times in five, though small ones can be far off."}, "notes": ["The gradients are for atoms at rest. Vzz is the tensor's principal value of largest size. A coupling is the size of eQVzz/h, for the isotope's tabulated quadrupole moment Q (Stone, IAEA, INDC(NDS)-0833, 2021). A site's number counts its element's sites in the structure's order."], "caution": "Some of these results are doubtful; see the notes after them.", "structure": {"cell": {"a": 6.559, "b": 23.241, "c": 6.513}, "sites": [["Ba", "4c", 0, 0.1547, 0.25], ["Sr", "4c", 0, 0.9496, 0.25], ["Ca", "4c", 0, 0.3482, 0.25], ["Ca", "4c", 0, 0.5482, 0.25], ["Ca", "4c", 0, 0.7496, 0.25]], "relaxed_in": "r²SCAN", "starting_structure": "a calculated one from the Alexandria database"}, "values": {"sites": {"Ba": {"Vzz_1e21_V_per_m2": 1.26, "asymmetry": 0.61, "Vzz_axis": "along c", "isotope": "137Ba", "quadrupole_coupling_size_MHz": 7.2, "highest_NQR_line_MHz": 3.82}, "Sr": {"Vzz_1e21_V_per_m2": 2.25, "asymmetry": 0.31, "isotope": "87Sr", "quadrupole_coupling_size_MHz": 16.6, "highest_NQR_line_MHz": 2.74}, "Ca1": {"Vzz_1e21_V_per_m2": 0.33, "asymmetry": 0.81, "isotope": "43Ca", "quadrupole_coupling_size_MHz": 0.327, "highest_NQR_line_MHz": 0.065}, "Ca2": {"Vzz_1e21_V_per_m2": -0.72, "asymmetry": 0.16, "isotope": "43Ca", "quadrupole_coupling_size_MHz": 0.711, "highest_NQR_line_MHz": 0.152}, "Ca3": {"Vzz_1e21_V_per_m2": -0.24, "asymmetry": 0.24, "isotope": "43Ca", "quadrupole_coupling_size_MHz": 0.238, "highest_NQR_line_MHz": 0.051}}}, "ground_state": {"method": "r²SCAN", "program": "dft", "energy_above_hull_meV_per_atom": 30, "magnetic_order": "none", "kind_of_order_is_decided_in_this_method": false}, "notes_on_the_results": {"notes": ["At Sr, Ca1, Ca2 and Ca3, a coarser mesh of k-points may change the gradient by up to a quarter, or by 0.04 × 10²¹ V/m² where it is small.", "Where the asymmetry is near 1, Vzz's sign and axis say little.", "The remaining notes are on the crystal's structure and ground state.", "No moments are counted, by the atomic spheres and the net moment, but the run that gives the ground state's energy is spin-polarised, which the real crystal may not be. Its spin density's absolute value adds up to 0.40 μB per atom. Other results here may be for a state without spin. A rougher run with a net moment of 1 μB held in the primitive cell lay 6.9 meV per atom lower, so a state with moments probably lies lower."]}, "run_times": {"this_property": ["r²SCAN single point with electric field gradients, 2 runs (10 atoms): 22 s (400 k-points) and 28 s (800 k-points) on 16 vCPUs (AMD EPYC)."]}}